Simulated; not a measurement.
{"formula": "PbReO4Cl", "space_group": "Pmn2_1", "property": "Raman spectrum", "method": {"name": "harmonic modes at Γ, from force constants, Born charges and Raman tensors by perturbation theory in r²SCAN, with Placzek's formula for a powder's areas at 532 nm and 300 K, off resonance", "program": "The DFT code, with our own scripts for the modes, their symmetries and their areas", "known_error": "In our tests on 40 insulators, half of 110 measured Raman lines were met within 1.4%, and nine in ten within 7%; the line of largest area was the one that is measured strongest in 8 of 10 crystals (whose spectra we took from memory), and no efficiency was set against a measured one."}, "notes": ["Strongest means of largest area. Widths aren't calculated, and a narrow line may stand taller.", "Only a few kinds of bond are examined in naming a mode's motion, so it may also stretch others.", "Polar modes are given at their transverse frequencies, with only the Raman area that is scattered within about 15 cm⁻¹ of those. Their longitudinal and oblique waves scatter at other frequencies, and are left out of the lines, the total and the shares.", "The vibrations are calculated without spin–orbit coupling, which can shift them with such heavy atoms.", "Stability away from Γ wasn't calculated.", "The remaining notes are on the crystal's structure and ground state.", "The gap in r²SCAN is typically 20 to 30% too narrow, by our tests.", "With spin–orbit coupling a gap in r²SCAN is usually too narrow, so it needn't be nearer the real one than the gap without."], "values": {"lines_allowed_by_symmetry": 39, "strongest_line_cm-1": 1005, "strongest_line_percent_of_area": 20, "strongest_line_efficiency_1e-9_per_cm_per_sr": 400, "total_efficiency_1e-9_per_cm_per_sr": 2000, "lines": [{"frequency_cm-1": 30, "symmetry": "A2", "area_percent_of_strongest": null, "kinetic_energy_and_motion": "Pb 87%"}, {"frequency_cm-1": 43, "symmetry": "B2", "area_percent_of_strongest": null, "kinetic_energy_and_motion": "Pb 66%, Re 25%"}, {"frequency_cm-1": 50, "symmetry": "B1", "area_percent_of_strongest": 17, "kinetic_energy_and_motion": "Pb 54%, Cl 21%, Re 17%; stretches Pb–Cl"}, {"frequency_cm-1": 54, "symmetry": "A1", "area_percent_of_strongest": 18, "kinetic_energy_and_motion": "Re 42%, Pb 41%; shifts ReO₄ groups"}, {"frequency_cm-1": 58, "symmetry": "B2", "area_percent_of_strongest": 8, "kinetic_energy_and_motion": "Pb 49%, Re 37%"}, {"frequency_cm-1": 69, "symmetry": "A2", "area_percent_of_strongest": 9, "kinetic_energy_and_motion": "O 57%, Re 29%"}, {"frequency_cm-1": 69, "symmetry": "B1", "area_percent_of_strongest": 8, "kinetic_energy_and_motion": "Cl 72%, Re 17%; stretches Pb–Cl"}, {"frequency_cm-1": 74, "symmetry": "A1", "area_percent_of_strongest": 20, "kinetic_energy_and_motion": "Re 58%, Pb 23%, O 19%; shifts ReO₄ groups"}, {"frequency_cm-1": 78, "symmetry": "B2", "area_percent_of_strongest": 9, "kinetic_energy_and_motion": "Re 44%, Pb 40%; shifts ReO₄ groups"}, {"frequency_cm-1": 84, "symmetry": "A2", "area_percent_of_strongest": 2, "kinetic_energy_and_motion": "O 57%, Re 39%"}, {"frequency_cm-1": 88, "symmetry": "A1", "area_percent_of_strongest": 20, "kinetic_energy_and_motion": "Pb 59%, Cl 36%; stretches Pb–Cl"}, {"frequency_cm-1": 104, "symmetry": "A1", "area_percent_of_strongest": 11, "kinetic_energy_and_motion": "Cl 57%, Pb 30%"}, {"frequency_cm-1": 126, "symmetry": "B2", "area_percent_of_strongest": 10, "kinetic_energy_and_motion": "Cl 95%; stretches Pb–Cl"}, {"frequency_cm-1": 131, "symmetry": "B1", "area_percent_of_strongest": "<1", "kinetic_energy_and_motion": "O 100%; turns ReO₄ groups"}, {"frequency_cm-1": 143, "symmetry": "A2", "area_percent_of_strongest": 42, "kinetic_energy_and_motion": "Cl 94%; stretches Pb–Cl"}, {"frequency_cm-1": 162, "symmetry": "A1", "area_percent_of_strongest": 29, "kinetic_energy_and_motion": "Cl 75%, O 19%; stretches Pb–Cl"}, {"frequency_cm-1": 178, "symmetry": "B2", "area_percent_of_strongest": 1, "kinetic_energy_and_motion": "O 91%; turns ReO₄ groups"}, {"frequency_cm-1": 178, "symmetry": "A2", "area_percent_of_strongest": 3, "kinetic_energy_and_motion": "O 98%; turns ReO₄ groups"}, {"frequency_cm-1": 192, "symmetry": "B2", "area_percent_of_strongest": 2, "kinetic_energy_and_motion": "Cl 83%; stretches Pb–Cl"}, {"frequency_cm-1": 202, "symmetry": "A1", "area_percent_of_strongest": 6, "kinetic_energy_and_motion": "O 81%, Cl 18%; turns ReO₄ groups"}, {"frequency_cm-1": 203, "symmetry": "B1", "area_percent_of_strongest": 5, "kinetic_energy_and_motion": "O 100%; turns ReO₄ groups"}, {"frequency_cm-1": 298, "symmetry": "B1", "area_percent_of_strongest": "<1", "kinetic_energy_and_motion": "O 88%; bends ReO₄ groups"}, {"frequency_cm-1": 325, "symmetry": "A2", "area_percent_of_strongest": 13, "kinetic_energy_and_motion": "O 100%; bends ReO₄ groups"}, {"frequency_cm-1": 325, "symmetry": "B2", "area_percent_of_strongest": 7, "kinetic_energy_and_motion": "O 92%; bends ReO₄ groups"}, {"frequency_cm-1": 327, "symmetry": "A1", "area_percent_of_strongest": 17, "kinetic_energy_and_motion": "O 92%; bends ReO₄ groups"}, {"frequency_cm-1": 336, "symmetry": "A1", "area_percent_of_strongest": 3, "kinetic_energy_and_motion": "O 87%; bends ReO₄ groups"}, {"frequency_cm-1": 342, "symmetry": "B2", "area_percent_of_strongest": 14, "kinetic_energy_and_motion": "O 94%; bends ReO₄ groups"}, {"frequency_cm-1": 348, "symmetry": "A1", "area_percent_of_strongest": 5, "kinetic_energy_and_motion": "O 94%; bends ReO₄ groups"}, {"frequency_cm-1": 349, "symmetry": "B1", "area_percent_of_strongest": 29, "kinetic_energy_and_motion": "O 97%; bends ReO₄ groups"}, {"frequency_cm-1": 352, "symmetry": "B2", "area_percent_of_strongest": 4, "kinetic_energy_and_motion": "O 88%; bends ReO₄ groups"}, {"frequency_cm-1": 358, "symmetry": "A2", "area_percent_of_strongest": 2, "kinetic_energy_and_motion": "O 90%; bends ReO₄ groups"}, {"frequency_cm-1": 867, "symmetry": "B1", "area_percent_of_strongest": 6, "kinetic_energy_and_motion": "O 88%; stretches Re–O antisymmetrically"}, {"frequency_cm-1": 868, "symmetry": "A2", "area_percent_of_strongest": 16, "kinetic_energy_and_motion": "O 88%; stretches Re–O antisymmetrically"}, {"frequency_cm-1": 904, "symmetry": "A1", "area_percent_of_strongest": 24, "kinetic_energy_and_motion": "O 88%; stretches Re–O antisymmetrically"}, {"frequency_cm-1": 926, "symmetry": "B2", "area_percent_of_strongest": 4, "kinetic_energy_and_motion": "O 90%; stretches Re–O antisymmetrically"}, {"frequency_cm-1": 936, "symmetry": "A1", "area_percent_of_strongest": 6, "kinetic_energy_and_motion": "O 91%; stretches Re–O antisymmetrically"}, {"frequency_cm-1": 945, "symmetry": "B2", "area_percent_of_strongest": 4, "kinetic_energy_and_motion": "O 90%; stretches Re–O antisymmetrically"}, {"frequency_cm-1": 1005, "symmetry": "B2", "area_percent_of_strongest": 21, "kinetic_energy_and_motion": "O 99%; stretches Re–O symmetrically"}, {"frequency_cm-1": 1005, "symmetry": "A1", "area_percent_of_strongest": 100, "kinetic_energy_and_motion": "O 100%; stretches Re–O symmetrically"}], "optical_modes_by_where_symmetry_allows_them": {"Raman": "8A2", "Raman and infrared": "12A1 + 7B1 + 12B2"}, "mean_electronic_permittivity": 4.1}, "structure": {"cell": {"a": 5.718, "b": 9.446, "c": 4.516}, "sites": [["Pb", "2a", 0, 0.1774, 0], ["Re", "2a", 0, 0.6301, 0.0079], ["O", "2a", 0, 0.4559, 0.8926], ["O", "2a", 0, 0.6291, 0.3868], ["O", "4b", 0.2483, 0.2807, 0.3981], ["Cl", "2a", 0, 0.9632, 0.4337]], "relaxed_in": "r²SCAN", "starting_structure": "a measured one from the Crystallography Open Database"}, "ground_state": {"method": "r²SCAN", "program": "dft", "energy_above_hull_meV_per_atom": 0, "magnetic_order": "none"}, "notes_on_the_results": {"notes": ["Its lines under 50 cm⁻¹ aren't counted among the strongest, in the shares or in the efficiencies. They lie close to the laser's own line, and their areas go nearly as the inverse square of an unsure frequency. As calculated, and in percent of the strongest line above 50 cm⁻¹, those areas are 29 at 30 and 2 at 43 cm⁻¹.", "A spectrum might not resolve the strongest and the line at 1004.7 cm⁻¹. As one line, they would have an efficiency of 479 × 10⁻⁹ per cm and steradian, but only vibrations that symmetry makes equal count as one line here.", "In the vibration at 1005 cm⁻¹, with the largest move of an atom taken as 0.1 Å, the first-order changes of length include +0.07 to +0.10 Å for Re–O (1.71 to 1.74 Å long, and changing most at 1.71).", "For the three strongest lines above 50 cm⁻¹, the sites with at least 15% of the kinetic energy are: O2 (40%), O3 (39%) and O1 (21%) in the A1 line at 1005 cm⁻¹; Cl (94%) in the A2 line at 143 cm⁻¹; O2 (45%) and O3 (43%) in the B1 line at 349 cm⁻¹. An element's sites are numbered in the structure's order."]}, "run_times": {"this_property": ["r²SCAN DFPT Γ-point phonons, permittivity and Born charges with their ground state (14 atoms, 40 k-points, further k-points of its own for the field's response): 72 s on 16 vCPUs (Intel Xeon).", "r²SCAN DFPT Γ-point phonons with their ground state (14 atoms, 144 k-points): 81 s on 16 vCPUs (Intel Xeon).", "r²SCAN DFPT Raman tensors and χ⁽²⁾ with their ground state (14 atoms, 24 k-points, further k-points of its own for the field's response): 49 s on 16 vCPUs (AMD EPYC).", "Together these used 54 vCPU-minutes."]}}